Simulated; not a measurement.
{"formula": "Cs4Ce3YS8", "space_group": "R-3m", "property": "band gap", "method": {"name": "HSE06, without phonons or spin–orbit coupling", "program": "dft", "known_error": "We have no test on such magnets, and in our tests on 44 magnetic insulators of 3d metals HSE06 missed the measured gap by 0.7 eV on average."}, "notes": ["Whether the gap is direct is left open, since the calculated cell is nearly 4 copies of a smaller one, whose bands it folds together.", "The remaining notes are on the crystal's structure and ground state.", "r²SCAN leaves the 4f electron of trivalent Ce at the Fermi level, which can make an insulator a metal. A partly filled 4f shell has several states in r²SCAN, and a calculation can end in one that is up to 0.1 eV per atom above the lowest.", "r²SCAN+rVV10 can choose the wrong magnetic order, or give one to a crystal that really has none."], "caution": "The crystal's structure or ground state is in some doubt; see the notes after the results.", "values": {"band_gap_eV": 2.81, "gap_type": null, "least_direct_gap_eV": null}, "structure": {"cell": {"a": 8.417, "c": 24.092}, "sites": [["Cs", "3a", 0, 0, 0], ["Cs", "9e", 0.5, 0, 0], ["Ce", "9d", 0.5, 0, 0.5], ["Y", "3b", 0, 0, 0.5], ["S", "6c", 0, 0, 0.2295], ["S", "18h", 0.1621, 0.8379, 0.562]], "relaxed_in": "r²SCAN+rVV10", "starting_structure": "a calculated one from the Alexandria database"}, "ground_state": {"method": "r²SCAN+rVV10", "program": "dft", "energy_above_hull_meV_per_atom": 7, "band_gap_eV": 0.63, "magnetic_order": "ferrimagnetic", "kind_of_order_is_decided_in_this_method": false}, "notes_on_the_results": {"notes": ["The remaining notes are on the crystal's structure and ground state.", "The magnetic order is undecided, since the lowest states are too close to rank with confidence.", "The magnetic order is in doubt, since the runs that ranked the orders may have filled the orbitals differently."]}, "run_times": {"this_property": ["HSE06 single point with band energies (16 atoms, 16 k-points, bands at 3 k-points, spin-polarised): 4.7 min on 16 vCPUs (AMD EPYC)."]}}